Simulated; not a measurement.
{"material": "amorphous SiO₂/largely crystalline HfO₂ with an oxide layer of 75% Ti and 25% Tc", "family": "dipole layers between amorphous silica and largely crystalline hafnia", "design": {"dopant": "Tc", "codopant": "Ti", "share": 75}, "added_cations_1e14_per_cm2": {"Tc": 1.81, "Ti": 5.44}, "method": "Learned potentials made this structure. NEP89 quenched the two films, and PET-MAD relaxed them, and then, with every mass set to 25 u, melted the middle of the stack at 5000 K, held it at 3200 K for 4.5 ps, cooled it to 1400 K in 9 ps and then to 100 K, and relaxed it. r²SCAN at 500 eV (PAW, Γ point, dipole correction) then relaxed it for up to 12 steps, towards 0.12 eV/Å. Atoms tagged 0 stayed where the potentials put them, and those tagged 2 moved as one body. The undoped stacks' and crystalline oxides' values were calculated beforehand in the DFT code, with the same PAW files. A threshold shift is the vacuum step of a blank, which is the same stack with a layer of HfO₂, less this stack's. In trials with Tc alone, no chain of bonds joined the silica to the hafnia in 8 of 11 cells. The shift of such a cell is that of two separate faces with the oxide between them, and not of a bonded gate stack.", "check_against_measurements": "This method missed its check: for six elements, differences between mean shifts were 0.32 V off, where 0.25 was allowed and predicting no change gives 0.44. That supports a large change's direction, and not its size. The other quantities are unchecked. No measured shift was compared for Tc. Measured with Ti alone, in other stacks: about +0.25 V for 1 nm of its oxide (Maeng et al., Applied Physics Letters 96, 082905, 2010).", "limits": "There is no silicon channel, gate metal or fixed charge, and the layer was put at the interface by hand. The potentials have no explicit long-range electrostatics. PET-MAD's energies favour large dipoles more than r²SCAN's do, so it probably exaggerates differences between layers. The slab's free faces can set its gap. The melt's height is fixed by an assumed volume for each oxide, which the added thickness mostly repeats.", "note": "This is one small glass. Its step scatters from glass to glass by 0.6 to 1.2 V, depending on the layer, so only the mean of many is a prediction. A state's shares are as the DFT code divides it among the atoms, and another division would give other shares.", "zero_of_the_shifts": "The blank only adds HfO₂ to HfO₂, which should shift nothing, yet its vacuum step lies 0.26 ± 0.05 V from that of the stack with no layer, for an unknown cause. So the zero of these shifts is unsure by about that much, and those from the blank were mostly more negative than the measured ones.", "threshold_shift_of_all_cells_V": {"mean": -0.349, "standard_error": 0.079, "cells": 114, "mean_from_the_stack_with_no_layer": -0.101}, "r2SCAN": {"vacuum_step_hafnia_less_silica_eV": -1.253, "slab_gap_eV": 0.699, "highest_filled_state_shares": {"O": 0.94, "Si": 0.0, "Hf": 0.05, "Ti": 0.0, "Tc": 0.0}, "lowest_empty_state_shares": {"O": 0.47, "Si": 0.01, "Hf": 0.02, "Ti": 0.0, "Tc": 0.5}, "threshold_shift_V": -0.524, "largest_force_left_eV_per_angstrom": 0.111, "dopants": {"Tc": {"effective_coordination_number": 4.18, "oxygen_bond_angstrom": 1.738, "share_of_its_oxygens_on_Si": 0.22, "share_of_its_oxygens_on_Hf": 0.44}, "Ti": {"effective_coordination_number": 4.77, "oxygen_bond_angstrom": 1.904, "share_of_its_oxygens_on_Si": 0.3, "share_of_its_oxygens_on_Hf": 0.57}}, "Si_O_Si_bridges": 42, "oxygens_on_one_Si": 12, "O_O_bonds": 0}, "structure_from_the_learned_potentials": {"cell_angstrom": [10.5, 10.5, 30.0], "elements": "O O Si O Si Si Si O O O O Si O O O O O O O Si O Si O Si O Si Si O O Si O Si O O O O O Si O O Si O Si Si O O Si O O O O Si Si O O O Si O Si O O O O O O O O Si O Si Si O O O O O Hf O O Hf Hf Hf O O Hf O O O O O Hf O O Hf Hf Hf Hf O O O O O Hf O Hf O O O Hf O O O O O O O Hf Hf Hf Hf Hf O Hf Hf O O O O O O Hf O O Hf O O O Hf O O Hf O O O O O Ti O O Tc O O O O O Ti O O Ti O Ti O O O Tc Ti O O O Ti O", "tags": "101011100100100101101010100100100100001110111010000001001110011101100010112121111111211222211212121111211221211222221111112121111111211112211111111111111111111111111111111", "positions_angstrom": [[3.354, 1.318, 9.927], [4.858, 1.587, 7.526], [5.171, 7.108, 9.322], [4.294, 5.002, 6.604], [9.946, 1.347, 10.725], [2.429, 1.499, 11.289], [5.858, 9.656, 19.872], [9.667, 4.363, 6.008], [8.791, 8.791, 8.152], [2.157, 3.085, 11.41], [9.619, 6.216, 7.672], [8.195, 3.984, 6.629], [4.725, 6.522, 10.746], [8.882, 0.385, 5.057], [7.023, 5.058, 6.273], [0.648, 5.303, 11.329], [2.601, 3.229, 5.793], [8.432, 4.243, 12.774], [7.335, 2.893, 10.368], [2.325, 1.642, 5.893], [8.709, 5.206, 10.369], [7.65, 1.052, 5.903], [4.525, 6.996, 13.406], [9.894, 7.629, 8.408], [5.134, 9.114, 11.937], [5.708, 5.776, 6.861], [1.197, 8.036, 6.132], [9.283, 6.792, 12.463], [0.794, 8.129, 7.73], [0.125, 5.529, 6.578], [6.069, 8.447, 9.599], [8.999, 10.402, 8.158], [2.305, 1.253, 7.496], [6.373, 2.232, 12.651], [0.942, 1.291, 5.151], [7.701, 0.554, 7.455], [5.988, 5.991, 8.449], [3.509, 1.893, 8.403], [6.551, 0.402, 10.676], [7.677, 8.777, 11.73], [4.502, 5.847, 12.186], [0.524, 9.231, 5.28], [6.382, 9.317, 10.928], [5.116, 8.571, 13.44], [1.173, 4.097, 13.656], [8.339, 3.732, 8.226], [1.704, 4.423, 12.172], [3.242, 3.494, 8.413], [4.696, 9.592, 6.969], [5.389, 7.23, 6.199], [7.774, 2.646, 5.85], [4.857, 0.524, 6.268], [4.173, 8.086, 6.877], [9.955, 2.86, 10.119], [3.883, 7.493, 8.371], [3.593, 0.827, 5.284], [8.6, 3.711, 9.786], [3.063, 0.841, 12.624], [9.82, 6.171, 11.06], [1.544, 5.079, 7.238], [6.196, 0.616, 5.37], [8.796, 1.326, 11.901], [5.613, 4.704, 12.408], [10.088, 7.368, 9.995], [0.556, 6.672, 5.512], [9.292, 0.342, 9.651], [3.023, 5.318, 12.309], [10.387, 0.167, 5.637], [2.803, 8.039, 6.016], [2.924, 4.26, 7.008], [7.254, 1.66, 11.408], [10.269, 0.291, 7.248], [5.068, 2.771, 21.527], [8.48, 0.887, 22.096], [6.076, 4.475, 23.119], [3.283, 0.159, 16.66], [1.801, 6.221, 24.096], [2.965, 8.054, 20.452], [9.998, 3.233, 19.992], [8.457, 4.538, 19.92], [5.396, 6.511, 15.567], [1.652, 6.509, 20.09], [6.328, 2.677, 16.983], [8.48, 7.968, 22.16], [9.486, 0.972, 23.874], [1.751, 4.716, 19.032], [8.786, 7.371, 18.174], [6.074, 0.974, 23.126], [8.272, 2.722, 24.22], [3.13, 7.973, 24.057], [6.964, 6.227, 22.501], [7.649, 9.348, 16.654], [8.846, 4.072, 17.881], [1.801, 9.718, 24.099], [3.969, 7.943, 22.147], [6.964, 2.723, 22.501], [0.338, 3.664, 18.115], [8.27, 6.216, 24.216], [5.45, 8.352, 19.092], [5.052, 6.204, 21.528], [0.554, 0.925, 21.143], [2.714, 2.817, 22.275], [9.488, 4.473, 23.861], [8.067, 1.486, 18.412], [2.683, 1.253, 18.297], [3.126, 0.97, 24.047], [0.049, 2.714, 23.158], [3.615, 7.326, 16.319], [6.964, 9.724, 22.504], [8.398, 4.532, 22.088], [2.57, 6.06, 22.114], [8.269, 9.718, 24.227], [0.048, 6.22, 23.16], [0.048, 9.718, 23.169], [6.073, 7.974, 23.128], [0.761, 4.468, 24.934], [4.092, 4.437, 22.3], [3.9, 1.113, 22.09], [8.362, 2.356, 16.65], [9.375, 1.254, 20.186], [2.303, 8.852, 16.823], [6.344, 6.613, 17.202], [9.486, 7.973, 23.87], [9.148, 7.941, 20.231], [3.128, 4.474, 24.046], [0.528, 7.996, 20.978], [7.373, 9.461, 20.474], [2.65, 9.744, 22.292], [2.523, 2.925, 16.783], [5.691, 0.612, 19.258], [5.768, 6.33, 19.108], [5.079, 9.705, 21.396], [0.76, 0.973, 24.943], [1.423, 9.804, 20.491], [8.689, 7.2, 15.26], [9.836, 9.762, 19.631], [3.905, 5.823, 19.047], [1.8, 2.719, 24.094], [0.76, 7.967, 24.941], [10.423, 8.974, 16.514], [2.764, 5.631, 17.369], [7.445, 6.443, 20.429], [1.899, 9.823, 18.53], [3.074, 0.808, 20.258], [6.59, 5.169, 14.644], [7.525, 2.813, 14.794], [3.12, 0.527, 14.484], [1.693, 7.225, 18.106], [4.178, 2.012, 14.958], [6.989, 3.845, 13.476], [4.35, 4.818, 16.142], [7.528, 2.593, 20.527], [10.016, 6.007, 19.939], [9.536, 9.43, 13.725], [6.532, 8.142, 14.169], [6.262, 2.375, 18.908], [1.289, 1.433, 14.639], [1.722, 9.516, 14.987], [8.385, 8.143, 13.273], [6.459, 4.356, 19.178], [1.257, 3.334, 15.303], [1.171, 4.964, 16.386], [9.27, 0.743, 15.806], [0.748, 1.743, 18.356], [8.848, 8.193, 16.662], [0.054, 10.47, 14.884], [4.29, 9.548, 14.371], [0.922, 0.851, 11.108], [4.364, 2.56, 18.355], [4.495, 2.964, 16.473], [10.202, 3.048, 16.069]]}, "structure_after_r2SCAN": {"cell_angstrom": [10.5, 10.5, 30.0], "elements": "O O Si O Si Si Si O O O O Si O O O O O O O Si O Si O Si O Si Si O O Si O Si O O O O O Si O O Si O Si Si O O Si O O O O Si Si O O O Si O Si O O O O O O O O Si O Si Si O O O O O Hf O O Hf Hf Hf O O Hf O O O O O Hf O O Hf Hf Hf Hf O O O O O Hf O Hf O O O Hf O O O O O O O Hf Hf Hf Hf Hf O Hf Hf O O O O O O Hf O O Hf O O O Hf O O Hf O O O O O Ti O O Tc O O O O O Ti O O Ti O Ti O O O Tc Ti O O O Ti O", "tags": "101011100100100101101010100100100100001110111010000001001110011101100010112121111111211222211212121111211221211222221111112121111111211112211111111111111111111111111111111", "positions_angstrom": [[3.328, 1.324, 9.931], [4.858, 1.587, 7.526], [5.156, 7.089, 9.33], [4.294, 5.002, 6.604], [9.898, 1.369, 10.742], [2.405, 1.536, 11.29], [5.76, 9.689, 19.867], [9.667, 4.363, 6.008], [8.791, 8.791, 8.152], [2.185, 3.134, 11.397], [9.619, 6.216, 7.672], [8.195, 3.984, 6.629], [4.666, 6.494, 10.739], [8.882, 0.385, 5.057], [7.023, 5.058, 6.273], [0.597, 5.301, 11.314], [2.601, 3.229, 5.793], [8.269, 4.239, 12.742], [7.274, 2.916, 10.34], [2.325, 1.642, 5.893], [8.652, 5.233, 10.368], [7.65, 1.052, 5.903], [4.529, 7.007, 13.405], [9.894, 7.629, 8.408], [5.123, 9.122, 11.931], [5.708, 5.776, 6.861], [1.197, 8.036, 6.132], [9.237, 6.798, 12.462], [0.794, 8.129, 7.73], [0.125, 5.529, 6.578], [6.065, 8.414, 9.618], [8.999, 10.402, 8.158], [2.305, 1.253, 7.496], [6.278, 2.245, 12.59], [0.942, 1.291, 5.151], [7.701, 0.554, 7.455], [5.988, 5.991, 8.449], [3.509, 1.893, 8.403], [6.499, 0.41, 10.622], [7.681, 8.841, 11.72], [4.425, 5.857, 12.195], [0.524, 9.231, 5.28], [6.367, 9.326, 10.918], [5.116, 8.585, 13.434], [1.063, 4.048, 13.618], [8.339, 3.732, 8.226], [1.651, 4.437, 12.171], [3.242, 3.494, 8.413], [4.696, 9.592, 6.969], [5.389, 7.23, 6.199], [7.774, 2.646, 5.85], [4.857, 0.524, 6.268], [4.173, 8.086, 6.877], [9.9, 2.888, 10.16], [3.883, 7.493, 8.371], [3.593, 0.827, 5.284], [8.554, 3.736, 9.791], [3.028, 0.869, 12.629], [9.777, 6.183, 11.059], [1.544, 5.079, 7.238], [6.196, 0.616, 5.37], [8.712, 1.337, 11.884], [5.505, 4.677, 12.414], [10.073, 7.376, 9.997], [0.556, 6.672, 5.512], [9.295, 0.357, 9.646], [2.929, 5.386, 12.394], [10.387, 0.167, 5.637], [2.803, 8.039, 6.016], [2.924, 4.26, 7.008], [7.185, 1.673, 11.361], [10.269, 0.291, 7.248], [4.964, 2.801, 21.534], [8.366, 0.912, 22.097], [5.966, 4.505, 23.117], [3.261, 0.198, 16.659], [1.692, 6.251, 24.094], [2.871, 8.092, 20.441], [9.896, 3.258, 19.995], [8.361, 4.573, 19.919], [5.32, 6.534, 15.607], [1.569, 6.546, 20.088], [6.269, 2.715, 16.968], [8.377, 8.002, 22.156], [9.377, 1.003, 23.871], [1.65, 4.766, 19.007], [8.723, 7.431, 18.144], [5.965, 1.004, 23.124], [8.163, 2.752, 24.218], [3.021, 8.003, 24.055], [6.854, 6.257, 22.498], [7.577, 9.394, 16.602], [8.74, 4.073, 17.879], [1.692, 9.748, 24.097], [3.86, 7.978, 22.147], [6.855, 2.754, 22.499], [0.241, 3.688, 18.135], [8.161, 6.247, 24.214], [5.36, 8.383, 19.077], [4.956, 6.235, 21.512], [0.451, 0.959, 21.158], [2.61, 2.845, 22.282], [9.378, 4.503, 23.859], [8.007, 1.484, 18.4], [2.628, 1.279, 18.303], [3.017, 1.001, 24.045], [-0.06, 2.745, 23.155], [3.583, 7.357, 16.325], [6.855, 9.755, 22.502], [8.284, 4.559, 22.082], [2.467, 6.093, 22.108], [8.16, 9.749, 24.224], [-0.061, 6.25, 23.158], [-0.061, 9.749, 23.167], [5.964, 8.005, 23.126], [0.652, 4.498, 24.931], [3.987, 4.464, 22.304], [3.799, 1.143, 22.101], [8.294, 2.35, 16.662], [9.278, 1.273, 20.207], [2.288, 8.895, 16.834], [6.28, 6.597, 17.223], [9.377, 8.003, 23.867], [9.054, 7.974, 20.229], [3.019, 4.505, 24.043], [0.431, 8.02, 20.971], [7.273, 9.489, 20.47], [2.548, 9.771, 22.292], [2.478, 2.954, 16.757], [5.601, 0.653, 19.267], [5.658, 6.357, 19.139], [4.978, 9.733, 21.383], [0.651, 1.003, 24.94], [1.325, 9.843, 20.487], [8.682, 7.253, 15.267], [9.747, 9.796, 19.632], [3.8, 5.851, 19.056], [1.691, 2.75, 24.092], [0.65, 7.997, 24.939], [10.373, 9.074, 16.534], [2.684, 5.663, 17.37], [7.35, 6.486, 20.424], [1.824, 9.871, 18.52], [2.976, 0.85, 20.265], [6.525, 5.151, 14.627], [7.463, 2.76, 14.745], [3.098, 0.542, 14.484], [1.63, 7.262, 18.08], [4.164, 2.038, 14.936], [6.862, 3.809, 13.496], [4.281, 4.851, 16.131], [7.429, 2.612, 20.518], [9.908, 6.034, 19.91], [9.56, 9.442, 13.709], [6.545, 8.166, 14.136], [6.191, 2.41, 18.898], [1.284, 1.44, 14.684], [1.714, 9.522, 14.99], [8.377, 8.183, 13.259], [6.355, 4.387, 19.204], [1.179, 3.374, 15.308], [1.114, 4.986, 16.352], [9.211, 0.774, 15.746], [0.707, 1.79, 18.371], [8.808, 8.273, 16.651], [0.04, 10.497, 14.888], [4.287, 9.558, 14.369], [0.881, 0.916, 11.15], [4.302, 2.602, 18.342], [4.423, 2.988, 16.463], [10.141, 3.045, 16.094]]}, "run_times": ["melt and quench of 2 cells with the learned potential PET-MAD, 64 runs (171 atoms): 2,274 to 5,690 s each on 4 vCPUs (AMD EPYC, Intel Xeon).", "r²SCAN relaxation, 128 runs (171 atoms): 137 to 883 s each on 16 vCPUs (AMD EPYC, Intel Xeon).", "HSE06 single point, 3 runs (171 atoms): 1,009 to 1,162 s each on 16 vCPUs (AMD EPYC)."]}